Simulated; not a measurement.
{"formula": "C10H8O2", "space_group": "P2_1", "property": "orbital make-up of the electronic states", "method": {"name": "r²SCAN+rVV10, with Löwdin's projections of the states", "program": "our DFT code", "known_error": "In our tests on 61 crystals, our DFT code and VASP agreed within 0.05 eV on a centre and 1 point on a share nine times in ten, but another choice of orbitals often changes a share by 10 to 60% of itself, and typically moves a centre by 0.1 eV, or by 0.3 for an early metal's d and 0.7 for a metal's p."}, "notes": ["Our DFT code projects the states on free atoms' orbitals, made orthogonal by Löwdin's method, and our own script averages over energy, so counts and shares are approximate.", "A shell's centre is the mean energy of the middle 80% of its filled states, over all its element's atoms, and its marks are the means around their 10% and 90% points. Its count includes its share of the bonds, so a formally empty shell has one too.", "What a shell has below the lowest energy that is counted, as in the 2s bands of N, O and F, is left out, so its count can be short.", "Energies are from the valence-band top, and states are counted down to −12 eV. A shell may have gaps between its marks, so its centre is a mean and needn't be a level. Weight in a distant band can pull a mark far out, and the centre too.", "The shares of the highest filled and the lowest empty state are means over any states that are degenerate with them. Those within 0.3 eV can differ, since a flatter band nearby can outweigh that state.", "The rest of the states lies in shells that aren't named, such as most elements' outer s, or in no orbital, as between the atoms.", "The remaining notes are on the crystal's structure and ground state.", "In a crystal of molecules, the gap in r²SCAN+rVV10 was typically 35 to 45% narrower than by G₀W₀ in our tests."], "values": {"filled_shells": {"C 2p": {"electrons_per_atom": 2.7, "centre_eV": -5.04, "lower_mark_eV": -9.6, "upper_mark_eV": -1.3}, "H 1s": {"electrons_per_atom": 0.7, "centre_eV": -5.62, "lower_mark_eV": -9.7, "upper_mark_eV": -3.3}, "O 2p": {"electrons_per_atom": 4.5, "centre_eV": -4.44, "lower_mark_eV": -9.3, "upper_mark_eV": -1.4}}, "shares_within_0.3_eV_of_the_valence_band_top_percent": {"C 2p": 81, "O 2p": 15, "H 1s": 3, "the rest": 1}, "shares_within_0.3_eV_of_the_conduction_band_bottom_percent": {"C 2p": 79, "O 2p": 16, "H 1s": 1, "the rest": 4}, "shares_of_the_highest_filled_state_percent": {"C 2p": 80, "O 2p": 18, "H 1s": 2, "the rest": 1}, "shares_of_the_lowest_empty_state_percent": {"C 2p": 81, "O 2p": 13, "H 1s": 2, "the rest": 4}}, "structure": {"cell": {"a": 3.886, "b": 15.958, "c": 5.838, "beta": 95.28}, "sites": [["C", "2a", 0.0086, 0, 0.3774], ["C", "2a", 0.0285, 0.1478, 0.497], ["C", "2a", 0.0734, 0.4173, 0.5845], ["C", "2a", 0.0723, 0.5616, 0.4661], ["C", "2a", 0.2348, 0.3951, 0.3886], ["C", "2a", 0.2398, 0.5402, 0.2697], ["C", "2a", 0.2518, 0.6863, 0.167], ["C", "2a", 0.3164, 0.4555, 0.2327], ["C", "2a", 0.3295, 0.6062, 0.1205], ["C", "2a", 0.3396, 0.761, 0.0346], ["H", "2a", 0.0067, 0.3691, 0.7027], ["H", "2a", 0.1385, 0.0185, 0.2289], ["H", "2a", 0.1056, 0.7937, 0.9653], ["H", "2a", 0.4931, 0.8045, 0.1472], ["H", "2a", 0.2961, 0.3297, 0.362], ["H", "2a", 0.5153, 0.2422, 1.1074], ["H", "2a", 0.4469, 0.4386, 0.0828], ["H", "2a", 0.4652, 0.5936, 0.9702], ["O", "2a", 0.0774, 0.7068, 0.3522], ["O", "2a", 0.2003, 0.1726, 0.3474]], "relaxed_in": "r²SCAN+rVV10", "starting_structure": "a measured one from the Crystallography Open Database"}, "ground_state": {"method": "r²SCAN+rVV10", "program": "our DFT code", "energy_above_hull_meV_per_atom": 183, "magnetic_order": "none"}, "notes_on_the_results": {"notes": ["The remaining notes are on the crystal's structure and ground state.", "Its volume ends 7% smaller than in the measured structure from which it began. The calculation leaves out thermal and zero-point expansion."]}, "run_times": {"this_property": ["Our DFT code, r²SCAN+rVV10 single point with density of states (40 atoms, 105 k-points, 560-point k-mesh for the density of states): 96 s on 16 vCPUs (AMD EPYC)."]}}